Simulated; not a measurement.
{"formula": "NaAgO", "space_group": "I4/mmm", "property": "relaxed structure and formation energy", "method": {"name": "r²SCAN", "program": "dft", "known_error": "On oxides and halides in our tests, it missed measured formation enthalpies by 0.07 eV per atom and volumes by 1% on average. Its competing phases and elements may have used any of our builds. Put on one zero, their energies agreed within 0.13 meV per atom in nine of ten, but about one magnetic run in fifty ended in another state."}, "notes": ["A learned potential took the relaxation's first steps, and DFT finished it. No distortion of lower symmetry was looked for, except any that an order of spins or orbitals brings, so the crystal may be unstable against one.", "The hull is built from a list of measured and predicted phases of these elements, in the same method. Most of those were relaxed by a learned potential and then loosely by DFT, which in a few left the potential's cell as it was.", "In our tests the cohesive energies of 22 transition metals missed by 0.4 eV per atom on average, and a compound carries its elements' errors in proportion.", "The formation energy is relative to bcc Na, fcc Ag and O₂ molecules.", "r²SCAN puts Cu's and Ag's filled d levels too high, so such a compound's gap is typically 0.8 to 1.5 eV too narrow, and can close."], "values": {"formation_energy_eV_per_atom": -0.904, "energy_above_hull_meV_per_atom": 0, "cohesive_energy_eV_per_atom": 3.17, "band_gap_eV": 1.58, "gap_is_direct": false, "least_direct_gap_eV": 1.74, "density_g_per_cm3": 4.77, "volume_Å3_per_atom": 17.03, "magnetic_order": "none", "dimensions_of_bonding": 3, "is_polar": false, "nearest_neighbours_Å": {"Ag–O": 2.06, "Na–O": 2.32}, "neighbours": {"Na": "4 O (2 at 2.32 and 2 at 2.34 Å) [NaO₄, with angles of 95, 100 and 166°]", "Ag": "2 O at 2.06 Å (178° apart) and 2 Ag at 2.98 Å", "O": "2 Ag at 2.06 Å (92° apart) and 4 Na (2 at 2.32 and 2 at 2.34 Å) [OAg₂Na₄ octahedron, angles 80 to 95°]"}, "shortest_distances_of_other_pairs_Å": {"Na–Na": 3.01, "Na–Ag": 3.22}, "lowest_mixture_of_other_formulas": [{"formula": "Na3AgO3", "space_group": "P4_2/mnm", "share_of_atoms": 0.778, "formation_energy_eV_per_atom": -1.114, "structure_is_by_analogy": true}, {"formula": "Ag", "share_of_atoms": 0.222}], "energy_above_that_mixture_meV_per_atom": -37}, "measured": ["Measured at an unlisted temperature: a = 9.520 Å and c = 4.617 Å (Fischer et al., Zeitschrift für anorganische und allgemeine Chemie, 1990; COD 1509474). The relaxed volume is 2.3% smaller. In the measured cell, the relaxed fractional coordinates put every atom within 0.03 Å of its measured place.", "Measured: volume 17.43 Å³/atom (diffraction)."], "structure": {"cell": {"a": 9.426, "c": 4.6}, "sites": [["Na", "8i", 0.3405, 0, 0], ["Ag", "8h", 0.3421, 0.3421, 0], ["O", "8j", 0.1903, 0.5, 0]], "relaxed_in": "r²SCAN", "before_relaxation": {"source": "a measured one from the Crystallography Open Database", "space_group": "I4/mmm", "cell": {"a": 9.52, "c": 4.617}, "sites": [["Na", "8i", 0.3405, 0, 0], ["Ag", "8h", 0.3442, 0.3442, 0], ["O", "8j", 0.1932, 0.5, 0]]}}, "notes_on_the_results": {"notes": ["Through its 4 O, Na shares edges with 5 Na, and corners with 2 Na (Na–O–Na 166°). That count leaves out Ag.", "Learned potentials relaxed some other structures of this formula and put them higher, and DFT didn't calculate them. The nearest is in space group F-43m, and is estimated to lie about 295 meV per atom higher.", "The relaxed crystal is itself among the listed phases, one from the Materials Project, and the Materials Project or the COD lists a sample in its space group.", "No moments survive from a start with parallel spins.", "The band gap is indirect, from the zone-boundary point k = (1, 0, 0) to Γ. The least direct gap lies at Γ. Here k is in the reciprocal axes of the conventional cell."]}, "run_times": {"relaxation_and_ground_state": ["r²SCAN single point, 2 runs (12 atoms): 9 s (45 k-points, spin-polarised) and 10 s (180 k-points) on 4 vCPUs (AMD EPYC).", "r²SCAN relaxation (12 atoms, 45 k-points, 5 steps): 12 s on 4 vCPUs (AMD EPYC).", "r²SCAN single point with band energies, 2 runs (12 atoms, 45 k-points): 10 s (bands at 6 k-points) and 12 s (bands at 51 k-points) on 4 vCPUs.", "Together these used 3.5 vCPU-minutes."]}}